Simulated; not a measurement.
{"formula": "CsGdS2", "space_group": "R-3m", "property": "magnetocrystalline anisotropy and orbital moments", "method": {"name": "r²SCAN with spin–orbit coupling, in the projected form, by second variation, and then self-consistently", "program": "dft", "known_error": "On insulators of Gd and Eu in our tests, the results that passed our checks missed the measured anisotropy by up to 0.4 meV for each such atom. r²SCAN has no unique form for spins that can tilt. On 60 random magnets with small cells, in the DFT code but with older PAW data and coarser k-meshes, the spin–orbit part in its multicollinear form, which we trust less, differed from the projected form's by a median of 21%, and had the other sign for 6."}, "notes": ["These values belong to the calculated collinear order, which may well not be the real one, and another order would have others.", "A half-filled f shell has next to no orbital moment, so its own anisotropy is small. In our tests on gadolinium and on compounds of it and of europium, the results that passed our checks missed the measured anisotropy by up to 0.4 meV for each such atom in insulators, in r²SCAN, and by up to 1.8 in metals, in PBEsol.", "The anisotropy is for 0 K, and includes the dipolar energy. We haven't tested the orbital moments against measurements.", "The remaining notes are on the crystal's structure and ground state.", "The gap in r²SCAN+rVV10 is typically 20 to 30% too narrow, by our tests.", "r²SCAN+rVV10 can choose the wrong magnetic order, or give one to a crystal that really has none."], "values": {"anisotropy_constant_MJ_per_m3": 0.041, "anisotropy_energy_meV_per_magnetic_atom": 0.03, "easy_axis": "[0.12 0.24 1]", "hard_axis": "[0.50 1 −0.01]", "direction_is_clear_of_the_known_error": false, "orbital_moments_μB": {"spins along [0.12 0.24 1]": {"Gd": 0.018}, "spins along a": {"Gd": 0.017}}}, "structure": {"cell": {"a": 4.106, "c": 24.085}, "sites": [["Cs", "3a", 0, 0, 0], ["Gd", "3b", 0, 0, 0.5], ["S", "6c", 0, 0, 0.2281]], "relaxed_in": "r²SCAN+rVV10", "starting_structure": "a measured one from the Crystallography Open Database"}, "ground_state": {"method": "r²SCAN+rVV10", "program": "dft", "energy_above_hull_meV_per_atom": 0, "magnetic_order": "antiferromagnetic"}, "notes_on_the_results": {"notes": ["In the calculated order, spins are opposed in 2/3 of the Gd–Gd pairs at 4.11 Å. The real crystal's pattern can be another.", "Spin–orbit coupling is added to the collinear state by second variation, and then self-consistently. In r²SCAN the spin moments within atomic spheres are Gd ±6.97 μB. Without spin–orbit coupling, and on a rough k-mesh, the gap is about 2.5 eV. With the coupling, the narrowest in the self-consistent runs is 2.45 eV.", "The easiest direction comes out as [0.12 0.24 1]. Spins along a cost 0.0301 meV per magnetic atom more, and along [0.50 1 −0.01], the hardest, 0.2478. The barrier between the first two is K = 0.041 MJ/m³, to within about 0.001 from the k-points and their smearing. K is less than semilocal functionals can miss by for half-filled f shells, so which direction is easier isn't settled. The order has less symmetry than the crystal, and this is for the domain whose spins are reversed by the shortest step along [110] and kept by that along a.", "In meV per magnetic atom, the energy along a less that along [0.12 0.24 1] is made of +0.077 from spin–orbit coupling in second variation, −0.005 from making it self-consistent and −0.042 from the dipolar fields between the atoms (without a sample's shape). Half the change in each element's spin–orbit energy is Cs −0.001, Gd +0.055, S +0.012. That splits what two elements cause together equally between them, and would add up to the first part if second order were exact.", "Orbital moments are means over a site's atoms, projected on orthogonalised (Löwdin) atomic orbitals, in second variation, and positive where parallel to the atom's spin.", "The dipolar part is summed over the spin density of the run without spin–orbit coupling. It leaves out each atom's field on itself, taking an atom to be all the points that lie nearest to it.", "In its projected form, r²SCAN sees the spin density only along the direction that is being tested, so a tilt of the spins away from that direction has no exchange field.", "The finest k-mesh has 384 points, with a smearing of 0.05 eV. The directions are compared by their free energies at that smearing. The PAW data and the cutoff, of 429 eV, are the defaults of the DFT code."]}, "run_times": {"this_property": ["r²SCAN single point (8 atoms, 48 k-points, spin-polarised): 8 s on 8 vCPUs (Intel Xeon).", "NumPy and SciPy, dipolar sum over the spin density: 2 s on 8 vCPUs (Intel Xeon).", "r²SCAN single point with force-theorem magnetic anisotropy, continued from the converged state, 2 runs (8 atoms, 48 k-points, spin-polarised): 19 s and 56 s (384-point k-mesh for the non-self-consistent bands) on 8 vCPUs (Intel Xeon).", "r²SCAN+SOC single point, 4 runs (8 atoms, 384 k-points, non-collinear): 84 to 90 s each on 8 vCPUs (Intel Xeon), summing to 5.8 min.", "Together these used 58 vCPU-minutes."]}}